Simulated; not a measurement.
{"formula": "ScMnNiSi2", "space_group": "I-4m2", "property": "magnetic ground state among collinear orders", "method": {"name": "r²SCAN", "program": "dft", "known_error": "On metals of V to Ni other than oxides and halides in our tests, it told rightly whether a magnet has a net moment or is an antiferromagnet in 82 of 96, made strong magnets' net moments 14% too large on average, and gave moments to 13 of 22 that have no magnetic order. Its competing phases and elements may have used any of our builds. Put on one zero, their energies agreed within 0.13 meV per atom in nine of ten, but about one magnetic run in fifty ended in another state."}, "notes": ["The moments are spins alone, and a site's is that within a sphere whose radius is about 0.4 of its atom's shortest bond.", "Plain r²SCAN's moments in the antiferromagnetic metals that we tested were about right where the measured ones are large, but 1 to 2 μB too high where those are about 2 μB or less. Plain r²SCAN also gives moments, small or large, to many metals that have no magnetic order."], "caution": "Some of these results are doubtful; see the notes after them.", "values": {"magnetic_order": "antiferromagnetic", "kind_of_order_is_decided_in_this_method": true, "net_moment_μB_per_formula_unit": 0.0, "site_moments_μB": {"Mn": [3.05, -3.05], "Ni": [0.16, -0.16], "Si": [0.05, -0.05, 0.0]}, "list_of_orders": [{"order": "the ground state's order (spins opposed in half of the Mn–Mn pairs at 3.81 Å, half at 5.38 Å and 1/4 at 5.73 Å)", "energy_meV_per_magnetic_atom": -28}, {"order": "spins opposed in half of the Mn–Mn pairs at 3.81 Å, all at 5.38 Å and half at 5.73 Å", "energy_meV_per_magnetic_atom": -12.3}, {"order": "parallel spins", "energy_meV_per_magnetic_atom": 0}, {"order": "spins opposed in all of the Mn–Mn pairs at 3.81 Å, none at 5.38 Å and half at 5.73 Å", "energy_meV_per_magnetic_atom": 31}]}, "structure": {"cell": {"a": 3.793, "c": 10.13}, "sites": [["Sc", "2a", 0, 0, 0], ["Mn", "2c", 0, 0.5, 0.25], ["Ni", "2d", 0, 0.5, 0.75], ["Si", "4e", 0, 0, 0.3863]], "relaxed_in": "r²SCAN", "starting_structure": "a calculated one from the Open Quantum Materials Database"}, "ground_state": {"method": "r²SCAN", "program": "dft", "energy_above_hull_meV_per_atom": 42}, "notes_on_the_results": {"notes": ["By their coarse meshes of k-points, the list's energies can be several meV off.", "Spins are opposed in half of the Mn–Mn pairs at 3.79 Å and in half at 5.36 Å. The spins form (110) layers 2.7 Å apart, two up and two down.", "This is the lowest state found from six collinear starts. The list's distances and energies, per Mn, are from rougher runs with fewer k-points, on the structure relaxed from parallel spins. With the two compared states relaxed and with the full k-points, this state lies 32 meV per Mn below parallel spins. The list leaves out further states, from +104 up.", "In its magnetic order, a distortion strains the crystal by up to 0.5%, which is averaged out in the structure that is given."]}}